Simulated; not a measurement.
{"formula": "Hf2SnC", "space_group": "R-3m", "property": "band gap", "method": {"name": "HSE06, without phonons or spin–orbit coupling", "program": "dft", "known_error": "In our tests HSE06 closed several narrow gaps, of up to 0.3 eV, and an optical one of 0.75 eV. A zero can also be false where the real crystal has a lower symmetry."}, "caution": "The crystal's structure or ground state is in some doubt; see the notes after the results.", "structure": {"cell": {"a": 3.35, "c": 21.649}, "sites": [["Hf", "6c", 0, 0, 0.222], ["Sn", "3a", 0, 0, 0], ["C", "3b", 0, 0, 0.5]], "relaxed_in": "r²SCAN", "starting_structure": "a calculated one from the Alexandria database"}, "values": {"band_gap_eV": 0.0, "band_gap_with_spin_orbit_eV": null}, "ground_state": {"method": "r²SCAN", "program": "dft", "energy_above_hull_meV_per_atom": 65, "band_gap_eV": 0.0, "band_gap_with_spin_orbit_eV": 0.0, "magnetic_order": "none"}, "notes_on_the_results": {"notes": ["HSE06 with spin–orbit coupling wasn't run, since so plain a metal would have no gap with it either.", "The remaining notes are on the crystal's structure and ground state.", "The crystal lies 65 meV per atom above another structure of this formula, one from the Materials Project in space group P6_3/mmc."]}, "run_times": {"this_property": ["HSE06 single point with band energies (4 atoms, 256 k-points, bands at 6 k-points): 19 s on 16 vCPUs (Intel Xeon)."]}}